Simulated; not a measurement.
{"formula": "MnPd8As2", "space_group": "Cm", "property": "plasma frequency and Fermi velocity", "method": {"name": "r²SCAN", "program": "The DFT code and BoltzTraP2 26.3.1", "known_error": "In our tests on 28 metals, its plasma frequencies missed the measured ones by 13% in the median and were mostly too high, most of all in the magnets Fe and FeSn, at 1.7 and 2.6 times the measured."}, "notes": ["BoltzTraP2 interpolated the bands from 2692 irreducible k-points. The sums over the Fermi surface are at 300 K, without spin–orbit coupling, averaged over magnetic domains. The plasma frequency is Drude's, unscreened. All electrons are taken to have one mean free path λ, which isn't calculated. Correlations that make electrons heavier are left out.", "These are the figures of the magnetic order that is given, and can change much with that order.", "The remaining notes are on the crystal's structure and ground state.", "r²SCAN can give a metal moments that are too large, or that the real one lacks, and can choose the wrong order."], "caution": "The crystal's structure or ground state is in some doubt; see the notes after the results.", "structure": {"cell": {"a": 6.852, "b": 12.757, "c": 4.829, "beta": 126.29}, "sites": [["Mn", "2a", 0, 0, 0], ["Pd", "2a", 0.3792, 0, 0.6906], ["Pd", "2a", 0.5879, 0, 0.3799], ["Pd", "4b", 0.2519, 0.3098, 0.7739], ["Pd", "4b", 0.2655, 0.1723, 0.247], ["Pd", "4b", 0.4777, 0.3833, 0.478], ["As", "4b", 0.0356, 0.3402, 0.047]], "relaxed_in": "r²SCAN", "starting_structure": "a calculated one from the Alexandria database"}, "values": {"plasma_frequency_eV": 2.77, "rms_fermi_velocity_1e5_m_per_s": 3.42, "resistivity_times_mean_free_path_1e-16_ohm_m2": 23.4, "lowest_plasma_frequency_eV": 2.5, "highest_plasma_frequency_eV": 3.03, "resistivity_times_mean_free_path_along_best_axis_1e-16_ohm_m2": 20.4, "resistivity_times_mean_free_path_along_worst_axis_1e-16_ohm_m2": 28.4}, "ground_state": {"method": "r²SCAN", "program": "dft", "energy_above_hull_meV_per_atom": 66, "magnetic_order": "antiferromagnetic", "kind_of_order_is_decided_in_this_method": false}, "notes_on_the_results": {"notes": ["The plasma frequency is 3.03 eV at 4° from c, 2.77 along b and 2.50 at 4° from the normal to the bc plane, with a root mean square of 2.77. On their own k-mesh, these sums have 0.39 states per eV and atom at the Fermi level.", "The resistivity times λ is 20.4 × 10⁻¹⁶ Ω m² along c, 22.7 along b and 28.4 normal to the bc plane, with a harmonic mean of 23.4.", "The remaining notes are on the crystal's structure and ground state.", "The magnetic order is undecided, since the lowest states are too close to rank with confidence."]}, "run_times": {"this_property": ["r²SCAN single point with band energies, 24 runs (22 atoms, 240 k-points, spin-polarised): from 2.3 min (bands at 160 k-points) to 8.5 min (bands at 248 k-points) on 16 vCPUs, summing to 2.0 h.", "BoltzTraP2, band interpolation and Boltzmann transport, 4 runs (22 atoms, 14 bands): from 3 s (148 irreducible k-points) to 42 s (2,692 irreducible k-points) on 4 vCPUs (AMD EPYC), summing to 54 s.", "Together these used 32 vCPU-hours."]}}